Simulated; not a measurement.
{"formula": "Li2O", "space_group": "P4_2/mnm", "property": "Seebeck coefficient against doping and temperature", "of": {"carriers": "holes"}, "method": {"name": "Boltzmann equation at a constant relaxation time, on r²SCAN's bands with spin–orbit coupling", "program": "The DFT code and BoltzTraP2 26.3.1", "known_error": "In our only tests with gaps over 1 eV in r²SCAN, on three oxides and TiCoSb, whose gaps reach 2.2 eV, it fell short of all 14 measured coefficients, typically by a third."}, "notes": ["BoltzTraP2 interpolated the bands from 133 k-points that symmetry leaves distinct, and misses further points near the edges by about 1 meV.", "Each mass is that of one parabolic band with as many holes and the same conductivity or Seebeck coefficient.", "The values without an axis are for grains of all orientations side by side.", "While one sign of carrier conducts, the coefficient depends on how the relaxation time changes with energy, and not on its length. The second set of values has scattering in proportion to the density of states, which in doped crystals missed measurements by more, nearly always falling short, and sometimes had the wrong sign.", "Doping only moves the Fermi level in the static crystal's bands, which is crude at 10²¹ per cm³. Phonon drag and polarons are left out, and whether the crystal can be so doped or so heated isn't calculated.", "The remaining notes are on the crystal's structure and ground state.", "The gap in r²SCAN is typically 20 to 30% too narrow, by our tests."], "caution": "Some of these results are doubtful; see the notes after them.", "structure": {"cell": {"a": 4.278, "c": 3.06}, "sites": [["Li", "4f", 0.3122, 0.3122, 0], ["O", "2a", 0, 0, 0]], "relaxed_in": "r²SCAN", "starting_structure": "a calculated one from the Open Quantum Materials Database"}, "values": {"net_doping_per_cm3": [1e+18, 1e+19, 1e+20, 1e+21], "seebeck_coefficient_microvolt_per_K": {"300 K": [614, 416, 225, 78], "600 K": [711, 513, 318, 144], "900 K": [781, 583, 386, 204]}, "seebeck_coefficient_with_scattering_by_density_of_states_microvolt_per_K": {"300 K": [556, 358, 172, 37], "600 K": [646, 448, 253, 79], "900 K": [703, 504, 307, 121]}, "seebeck_coefficient_by_axis_microvolt_per_K": {"a": {"300 K": [616, 418, 227, 81], "600 K": [715, 517, 322, 148], "900 K": [787, 589, 393, 211]}, "c": {"300 K": [613, 416, 225, 77], "600 K": [710, 512, 316, 142], "900 K": [778, 580, 384, 201]}}, "conductivity_over_relaxation_time_1e18_per_ohm_m_s": {"300 K": [0.015, 0.15, 1.5, 12], "600 K": [0.013, 0.13, 1.2, 11], "900 K": [0.0099, 0.099, 0.98, 8.8]}, "conductivity_over_relaxation_time_by_axis_1e18_per_ohm_m_s": {"a": {"300 K": [0.0056, 0.056, 0.55, 4.8], "600 K": [0.0048, 0.048, 0.48, 4.3], "900 K": [0.0039, 0.039, 0.39, 3.5]}, "c": {"300 K": [0.033, 0.33, 3.3, 28], "600 K": [0.028, 0.28, 2.8, 24], "900 K": [0.022, 0.22, 2.2, 19]}}, "fermi_level_below_the_valence_band_top_eV": {"300 K": [-0.12, -0.06, 0.01, 0.12], "600 K": [-0.3, -0.18, -0.06, 0.1], "900 K": [-0.51, -0.34, -0.15, 0.04]}, "conductivity_mass_in_electron_masses": {"300 K": [1.9, 1.9, 1.9, 2.3], "600 K": [2.2, 2.2, 2.3, 2.6], "900 K": [2.8, 2.8, 2.9, 3.2]}, "seebeck_mass_in_electron_masses": {"300 K": [2.5, 2.5, 2.6, 2.7], "600 K": [2.7, 2.7, 2.7, 2.9], "900 K": [3.1, 3.1, 3.1, 3.3]}, "highest_power_factor_over_relaxation_time_1e10_W_per_m_K2_s": {"300 K": 8.8, "600 K": 22, "900 K": 36}, "doping_at_that_power_factor_per_cm3": {"300 K": 3e+20, "600 K": 1e+21, "900 K": 1e+21}, "seebeck_coefficient_at_that_power_factor_microvolt_per_K": {"300 K": 139, "600 K": 146, "900 K": 204}, "gap_of_these_bands_eV": 4.24}, "ground_state": {"method": "r²SCAN", "program": "dft", "energy_above_hull_meV_per_atom": 73, "magnetic_order": "none"}, "notes_on_the_results": {"notes": ["The bands have a gap of 4.24 eV, against a gap of 4.24 eV without spin–orbit coupling.", "Within 0.3 eV of their top, the valence bands have maxima at Γ (one valley).", "The highest power factor is sought among the dopings of 10¹⁷ to 10²¹ per cm³ that give the coefficient the carriers' own sign, and leave the Fermi level within 0.5 eV of the gap. At 900 K it is still rising at one of those limits.", "The remaining notes are on the crystal's structure and ground state.", "The crystal lies 73 meV per atom above another structure of this formula, a measured one (COD 4121514) in space group Fm-3m."]}, "run_times": {"this_property": ["r²SCAN+SOC single point with band energies, 3 runs (6 atoms, 160 k-points): from 12 s (bands at 19 k-points) to 16 s (bands at 80 k-points) on 4 vCPUs (Intel Xeon), summing to 43 s.", "BoltzTraP2, band interpolation and Boltzmann transport (6 atoms, 6 bands, 133 irreducible k-points): 9 s on 4 vCPUs (AMD EPYC).", "BoltzTraP2, band interpolation and search for valleys (6 atoms, 6 bands, 133 irreducible k-points): 4 s on 4 vCPUs (AMD EPYC).", "Together these used 3.7 vCPU-minutes."]}}